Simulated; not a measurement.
{"formula": "CaAgSb", "space_group": "Pnma", "property": "point defect", "of": {"defect": "interstitial H"}, "method": {"name": "HSE06 supercell at one k-point, with the atoms held where r²SCAN left them after a search in PBEsol, and corrected for its size", "program": "VASP 6.6.1, with our DFT code for the band gap and the permittivities, and pydefect 0.10.1 for the correction", "known_error": "Hydrogen's levels were 0.09 eV from measured ones on average in eight semiconductors."}, "notes": ["Charges from +1 to −1 were calculated, in a supercell of 48 atoms whose images lie 11.5 Å apart. There, at one mean-value k-point, away from Γ, VASP relaxed eleven defect structures with PBEsol, and then, with r²SCAN, the best at each charge that the defect held. A relaxation stops, often at its first step in the second functional, once it is predicted to gain under 4 meV more in the first or 8 meV in the second, and that gain is counted. One that runs out of steps may have up to 50 meV left. The size correction (after Kumagai and Oba) uses a static permittivity of 19 to 21 by axis.", "Only its likeliest places were calculated, so a lower one may have been missed. Only the nearest neighbours are listed, so longer bonds may be left out.", "A shallow level's depth isn't the hybrid's own, since the model takes its mass and permittivity from the study in r²SCAN.", "The remaining notes are on the crystal's structure and ground state.", "A real form can lie above another if it is made at high pressure or temperature. DFT can also misrank two forms, as r²SCAN puts rutile above anatase, and hcp Co above bcc."], "caution": "The crystal's structure or ground state is in some doubt; see the notes after the results.", "values": {"host_band_gap_eV": 0.42, "stable_charges": [0, -1], "transition_levels": [{"charges": "0/-1", "above_valence_band_eV": 0.0, "below_conduction_band_eV": 0.42, "kind": "shallow acceptor"}]}, "structure": {"cell": {"a": 7.713, "b": 4.586, "c": 8.47}, "sites": [["Ca", "4c", 0.0223, 0.25, 0.1932], ["Ag", "4c", 0.1382, 0.25, 0.5634], ["Sb", "4c", 0.2566, 0.25, 0.8847]], "relaxed_in": "r²SCAN", "starting_structure": "a measured one from the Crystallography Open Database"}, "ground_state": {"method": "r²SCAN", "program": "our DFT code", "energy_above_hull_meV_per_atom": 7, "magnetic_order": "none"}, "notes_on_the_results": {"notes": ["VASP then ran HSE06 on three of the defect's structures and on the perfect cell, with the atoms held. Those are the states that were stable in r²SCAN or might become so, and the hybrid hasn't tested any other charge. The valence-band top is the perfect cell's highest level, moved by r²SCAN's step from its k-point to the true top, and the gap of 0.4 eV is HSE06's by our DFT code. These values leave out spin–orbit coupling, which narrows the ground state's gap by 0.07 eV.", "As the Fermi level rises through the gap, the defect's charge goes from 0 to −1. (0/−1) is shallow: no deeper state of its hole was found, and a hydrogen-like model with a calculated band mass of 0.17 free-electron masses binds it by under 0.01 eV. No positive state was found to be stable in the gap (though the crossing (+1/−1) lies only 0.13 eV inside the valence band).", "Counting from the valence-band top, the study from r²SCAN's energies, in the same gap, has (0/−1) shallow, under 0.01 eV from the valence-band top by a hydrogen-like model.", "At a charge of −1, it has 1 Ag at 2.18 Å and 3 Ca at 2.19 to 2.29 Å.", "The remaining notes are on the crystal's structure and ground state.", "The crystal lies 7 meV per atom above another structure of this formula, one built by analogy with a form of CaAgAs, in space group P-62m.", "In r²SCAN, a gap as narrow as this crystal's is often half the real one, or less."]}, "run_times": {"this_property": ["Our DFT code, r²SCAN single point (12 atoms, 45 k-points): 9 s on 4 vCPUs (AMD EPYC).", "Our DFT code, HSE06 single point with band energies, 4 runs (12 atoms, 54 k-points): from 2.4 min (bands at 4 k-points) to 4.7 min (bands at 13 k-points) on 16 vCPUs (AMD EPYC), summing to 13 min.", "Our DFT code, r²SCAN single point with band energies (12 atoms, 72 k-points, bands at 4 k-points): 13 s on 4 vCPUs (AMD EPYC).", "Our DFT code, r²SCAN DFPT Γ-point phonons, permittivity and Born charges with their ground state (12 atoms, 144 k-points, further k-points of its own for the field's response): 4.0 min on 16 vCPUs (AMD EPYC).", "pydefect, finite-size charge corrections, 13 runs: 2 to 3 s each on 4 vCPUs, summing to 33 s.", "Its runs, timed or not, include those on the perfect crystal, and the semilocal search for the defect's structures."]}}